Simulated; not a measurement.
{"material": "amorphous SiO₂/largely crystalline HfO₂ with an oxide layer of 50% Rb and 50% Tb", "family": "dipole layers between amorphous silica and largely crystalline hafnia", "design": {"dopant": "Rb", "codopant": "Tb", "share": 50}, "added_cations_1e14_per_cm2": {"Rb": 3.63, "Tb": 3.63}, "method": "Learned potentials made this structure. NEP89 quenched the two films, and PET-MAD relaxed them, and then, with every mass set to 25 u, melted the middle of the stack at 5000 K, held it at 3200 K for 4.5 ps, cooled it to 1400 K in 9 ps and then to 100 K, and relaxed it. r²SCAN in our DFT code at 500 eV (PAW, Γ point, dipole correction) then relaxed it for up to 12 steps, towards 0.12 eV/Å. Atoms tagged 0 stayed where the potentials put them, and those tagged 2 moved as one body. The undoped stacks' and crystalline oxides' values were calculated beforehand in our DFT code, with the same PAW files. A threshold shift is the vacuum step of a blank, which is the same stack with a layer of HfO₂, less this stack's. The learned potential is poor for open 4f shells, so it melted Y in place of Tb, and only the DFT relaxation tells the two apart. There Tb is trivalent, with its 4f electrons held in the core, so their levels are left out of the gap.", "check_against_measurements": "This method missed its check: for six elements, differences between mean shifts were 0.32 V off, where 0.25 was allowed and predicting no change gives 0.44. That supports a large change's direction, and not its size. The other quantities are unchecked. No measured shift was compared for Rb. No measured shift was compared for Tb.", "limits": "There is no silicon channel, gate metal or fixed charge, and the layer was put at the interface by hand. The potentials have no explicit long-range electrostatics. PET-MAD's energies favour large dipoles more than r²SCAN's do, so it probably exaggerates differences between layers. The slab's free faces can set its gap. The melt's height is fixed by an assumed volume for each oxide, which the added thickness mostly repeats.", "note": "This is one small glass. Its step scatters from glass to glass by 0.6 to 1.2 V, depending on the layer, so only the mean of many is a prediction. A state's shares are as our DFT code divides it among the atoms, and another division would give other shares.", "caution": "Some of these results are doubtful; see the notes after them.", "zero_of_the_shifts": "The blank only adds HfO₂ to HfO₂, which should shift nothing, yet its vacuum step lies 0.26 ± 0.05 V from that of the stack with no layer, for an unknown cause. So the zero of these shifts is unsure by about that much, and those from the blank were mostly more negative than the measured ones.", "threshold_shift_of_all_cells_V": {"mean": -1.155, "standard_error": 0.095, "cells": 125, "mean_from_the_stack_with_no_layer": -0.887}, "r2SCAN": {"vacuum_step_hafnia_less_silica_eV": 0.635, "slab_gap_eV": 2.511, "highest_filled_state_shares": {"O": 0.95, "Si": 0.0, "Hf": 0.04, "Tb": 0.01, "Rb": 0.0}, "lowest_empty_state_shares": {"O": 0.54, "Si": 0.45, "Hf": 0.0, "Tb": 0.0, "Rb": 0.01}, "threshold_shift_V": -2.243, "largest_force_left_eV_per_angstrom": 0.087, "dopants": {"Rb": {"effective_coordination_number": 5.13, "oxygen_bond_angstrom": 2.981, "share_of_its_oxygens_on_Si": 0.73, "share_of_its_oxygens_on_Hf": 0.32}, "Tb": {"effective_coordination_number": 5.59, "oxygen_bond_angstrom": 2.299, "share_of_its_oxygens_on_Si": 0.47, "share_of_its_oxygens_on_Hf": 0.63}}, "Si_O_Si_bridges": 42, "oxygens_on_one_Si": 11, "O_O_bonds": 0}, "structure_from_the_learned_potentials": {"cell_angstrom": [10.5, 10.5, 29.0], "elements": "O O O Si O Si O Si O O O Si Si O Si O Si O O Si O O O Si Si O O O Si Si O Si O Si O Si O Si O Si O O Si O Si O O O O Si O O O O O O O O O O Si O Si O Si O O O O O Si O Hf Hf O Hf O O O O O O Hf O Hf Hf O Hf O Hf O O O O O Hf Hf Hf O O Hf O Hf O O O O Hf Hf O O O Hf O O O Hf O O Hf O O O Hf O O O O O O Hf O Hf O O O Hf O O Hf O O Hf O Tb O O Tb O O O O Tb Rb O Rb Tb Rb Rb O", "tags": "1110100110100011111010010000001110010101011001001011010100111100100011102221121221221211112211121112121211212121221211222122212121112122121212211111111111111111", "positions_angstrom": [[2.619, 5.712, 9.841], [3.209, 1.267, 11.686], [4.627, 0.475, 9.719], [3.048, 6.274, 8.368], [8.742, 2.551, 14.134], [3.704, 4.766, 5.903], [3.866, 1.414, 7.414], [3.644, 10.454, 10.86], [9.494, 8.325, 13.82], [5.513, 8.206, 5.288], [0.248, 0.752, 14.18], [8.765, 9.824, 6.221], [5.03, 0.634, 8.23], [2.208, 0.648, 5.464], [2.878, 7.139, 13.57], [4.807, 9.549, 11.648], [5.6, 7.052, 8.992], [7.555, 10.118, 10.856], [8.727, 1.6, 9.653], [8.962, 6.721, 6.412], [5.216, 5.776, 10.035], [8.94, 5.704, 7.692], [10.147, 10.12, 5.377], [3.836, 5.516, 10.95], [7.987, 1.631, 8.208], [7.657, 6.452, 5.442], [0.04, 3.918, 8.849], [5.44, 9.821, 7.339], [5.764, 9.775, 5.732], [8.961, 4.293, 8.488], [2.258, 8.652, 13.416], [6.378, 9.05, 11.314], [1.095, 1.448, 9.023], [3.611, 1.467, 5.813], [2.461, 5.691, 5.3], [9.358, 1.186, 13.563], [8.666, 0.412, 7.411], [8.999, 0.327, 10.628], [1.766, 6.825, 7.547], [1.068, 10.288, 9.07], [6.324, 6.992, 7.486], [8.266, 4.464, 9.878], [2.759, 2.805, 12.099], [6.371, 1.542, 8.28], [6.106, 6.777, 5.88], [8.088, 0.102, 13.742], [8.414, 3.063, 7.558], [5.112, 5.533, 5.477], [2.332, 9.831, 10.038], [1.471, 6.856, 5.938], [6.332, 8.086, 10.002], [10.182, 9.914, 9.891], [4.819, 0.511, 5.136], [3.812, 3.952, 11.484], [8.879, 8.308, 6.817], [9.083, 0.088, 16.538], [3.632, 4.993, 7.524], [3.628, 3.132, 5.491], [3.613, 6.592, 12.119], [9.565, 1.096, 11.906], [8.051, 8.981, 13.873], [6.95, 8.454, 12.723], [1.202, 9.896, 5.883], [1.726, 8.403, 5.403], [7.688, 9.795, 16.598], [1.096, 9.805, 7.487], [4.09, 7.516, 8.567], [7.354, 10.024, 5.404], [6.526, 0.449, 16.558], [1.386, 3.125, 11.11], [0.724, 2.812, 9.722], [10.402, 6.494, 5.67], [4.163, 9.368, 23.43], [9.42, 9.363, 23.442], [5.31, 0.615, 23.864], [3.261, 9.407, 19.816], [1.788, 4.09, 20.203], [0.384, 2.363, 22.045], [4.285, 0.679, 20.09], [5.635, 5.867, 22.044], [5.306, 4.118, 23.859], [1.778, 5.779, 18.33], [4.159, 5.865, 23.429], [8.166, 2.364, 21.859], [5.683, 0.728, 18.543], [1.501, 0.615, 22.327], [7.08, 4.121, 20.321], [0.427, 7.416, 18.492], [4.292, 4.113, 19.554], [8.262, 5.763, 19.703], [0.387, 9.365, 22.046], [8.161, 5.867, 21.858], [1.514, 0.392, 16.546], [1.684, 2.444, 18.226], [4.346, 6.175, 17.885], [1.496, 7.614, 22.323], [5.309, 4.149, 17.533], [3.133, 2.4, 19.651], [9.677, 5.831, 18.098], [2.87, 0.62, 23.802], [0.348, 0.729, 18.163], [0.063, 7.61, 23.857], [3.222, 5.804, 19.722], [5.306, 7.616, 23.86], [1.686, 6.125, 13.986], [6.982, 0.49, 20.137], [8.124, 0.616, 23.82], [5.73, 7.551, 18.61], [4.16, 2.365, 23.431], [6.635, 3.925, 16.108], [2.909, 5.862, 21.84], [1.063, 7.736, 16.601], [1.497, 4.113, 22.324], [2.915, 9.376, 21.842], [1.767, 0.398, 19.831], [5.641, 9.368, 22.05], [8.314, 2.461, 19.75], [6.832, 5.861, 18.256], [2.866, 4.116, 23.798], [9.418, 2.361, 23.441], [0.381, 5.862, 22.041], [9.606, 2.473, 17.868], [8.121, 7.616, 23.815], [6.751, 4.116, 22.341], [0.063, 4.112, 23.859], [10.25, 9.309, 18.485], [2.913, 2.363, 21.841], [4.379, 2.123, 17.963], [2.867, 7.617, 23.792], [9.472, 0.734, 19.84], [8.591, 9.346, 19.796], [9.545, 4.08, 19.898], [9.415, 5.861, 23.44], [6.979, 7.672, 20.214], [8.12, 4.114, 23.815], [8.17, 9.373, 21.859], [0.459, 4.132, 18.388], [0.067, 0.612, 23.862], [9.459, 7.504, 20.013], [6.755, 0.616, 22.344], [4.331, 7.557, 20.073], [5.64, 2.366, 22.051], [6.75, 7.616, 22.342], [0.862, 4.198, 16.35], [2.527, 5.934, 16.116], [6.909, 2.427, 18.304], [4.652, 9.375, 18.238], [2.129, 2.562, 15.826], [7.404, 8.716, 15.38], [3.714, 4.045, 16.327], [1.805, 7.792, 20.025], [3.921, 7.114, 14.802], [0.785, 9.299, 14.997], [6.961, 3.512, 11.91], [2.532, 2.859, 13.638], [0.139, 6.857, 11.637], [7.984, 2.306, 16.248], [9.068, 5.772, 15.382], [4.624, 9.733, 14.778], [7.408, 9.013, 18.027]]}, "structure_after_r2SCAN": {"cell_angstrom": [10.5, 10.5, 29.0], "elements": "O O O Si O Si O Si O O O Si Si O Si O Si O O Si O O O Si Si O O O Si Si O Si O Si O Si O Si O Si O O Si O Si O O O O Si O O O O O O O O O O Si O Si O Si O O O O O Si O Hf Hf O Hf O O O O O O Hf O Hf Hf O Hf O Hf O O O O O Hf Hf Hf O O Hf O Hf O O O O Hf Hf O O O Hf O O O Hf O O Hf O O O Hf O O O O O O Hf O Hf O O O Hf O O Hf O O Hf O Tb O O Tb O O O O Tb Rb O Rb Tb Rb Rb O", "tags": "1110100110100011111010010000001110010101011001001011010100111100100011102221121221221211112211121112121211212121221211222122212121112122121212211111111111111111", "positions_angstrom": [[2.629, 5.653, 9.808], [3.151, 1.166, 11.627], [4.591, 0.424, 9.693], [3.048, 6.274, 8.368], [8.884, 2.229, 13.94], [3.704, 4.766, 5.903], [3.866, 1.414, 7.414], [3.611, 10.36, 10.824], [9.561, 7.956, 13.339], [5.513, 8.206, 5.288], [0.427, 0.448, 14.11], [8.765, 9.824, 6.221], [5.03, 0.634, 8.23], [2.208, 0.648, 5.464], [2.902, 6.779, 13.369], [4.79, 9.458, 11.573], [5.59, 6.988, 8.957], [7.503, 10.092, 10.767], [8.738, 1.564, 9.655], [8.962, 6.721, 6.412], [5.239, 5.637, 9.864], [8.94, 5.704, 7.692], [10.147, 10.12, 5.377], [3.901, 5.352, 10.832], [7.987, 1.631, 8.208], [7.657, 6.452, 5.442], [0.04, 3.918, 8.849], [5.44, 9.821, 7.339], [5.764, 9.775, 5.732], [8.961, 4.293, 8.488], [2.344, 8.31, 13.28], [6.35, 8.985, 11.209], [1.04, 1.39, 9.024], [3.611, 1.467, 5.813], [2.461, 5.691, 5.3], [9.55, 0.869, 13.439], [8.666, 0.412, 7.411], [8.99, 0.202, 10.535], [1.766, 6.825, 7.547], [1.037, 10.232, 9.062], [6.324, 6.992, 7.486], [8.28, 4.44, 9.892], [2.734, 2.717, 12.012], [6.371, 1.542, 8.28], [6.106, 6.777, 5.88], [8.284, -0.236, 13.659], [8.414, 3.063, 7.558], [5.112, 5.533, 5.477], [2.296, 9.75, 10.001], [1.471, 6.856, 5.938], [6.342, 8.024, 9.914], [10.108, 9.784, 9.727], [4.819, 0.511, 5.136], [3.823, 3.786, 11.321], [8.879, 8.308, 6.817], [9.205, -0.69, 16.268], [3.632, 4.993, 7.524], [3.628, 3.132, 5.491], [3.844, 6.42, 12.002], [9.742, 0.804, 11.796], [8.153, 8.626, 13.595], [6.946, 8.277, 12.52], [1.202, 9.896, 5.883], [1.726, 8.403, 5.403], [7.785, 9.059, 16.328], [1.096, 9.805, 7.487], [4.09, 7.516, 8.567], [7.354, 10.024, 5.404], [6.625, -0.291, 16.294], [1.35, 3.074, 11.071], [0.653, 2.753, 9.709], [10.402, 6.494, 5.67], [4.122, 8.597, 23.048], [9.378, 8.592, 23.06], [5.268, -0.156, 23.482], [3.232, 8.646, 19.453], [1.745, 3.344, 19.815], [0.342, 1.592, 21.664], [4.242, -0.083, 19.726], [5.594, 5.096, 21.663], [5.264, 3.347, 23.478], [1.721, 5.031, 17.938], [4.118, 5.093, 23.048], [8.124, 1.592, 21.477], [5.634, 0.002, 18.208], [1.459, -0.156, 21.946], [7.028, 3.363, 19.935], [0.365, 6.635, 18.131], [4.238, 3.352, 19.186], [8.198, 5.002, 19.33], [0.345, 8.594, 21.665], [8.119, 5.096, 21.477], [1.595, -0.443, 16.36], [1.608, 1.697, 17.878], [4.279, 5.433, 17.529], [1.454, 6.843, 21.942], [5.256, 3.412, 17.195], [3.078, 1.644, 19.286], [9.597, 5.06, 17.724], [2.828, -0.151, 23.421], [0.309, -0.025, 17.891], [0.021, 6.838, 23.476], [3.17, 5.059, 19.34], [5.264, 6.844, 23.479], [1.695, 5.721, 13.51], [6.948, -0.27, 19.747], [8.082, -0.156, 23.439], [5.685, 6.79, 18.237], [4.119, 1.593, 23.05], [6.509, 3.155, 15.688], [2.867, 5.09, 21.459], [0.874, 6.944, 16.192], [1.455, 3.342, 21.943], [2.873, 8.605, 21.46], [1.729, -0.328, 19.535], [5.599, 8.597, 21.669], [8.26, 1.72, 19.387], [6.762, 5.085, 17.87], [2.824, 3.345, 23.416], [9.376, 1.59, 23.06], [0.339, 5.091, 21.66], [9.536, 1.729, 17.545], [8.079, 6.844, 23.434], [6.71, 3.344, 21.959], [0.021, 3.341, 23.478], [10.282, 8.543, 18.222], [2.872, 1.592, 21.46], [4.296, 1.342, 17.583], [2.825, 6.846, 23.411], [9.421, -0.021, 19.493], [8.587, 8.561, 19.461], [9.499, 3.331, 19.559], [9.373, 5.09, 23.059], [6.946, 6.891, 19.826], [8.078, 3.343, 23.433], [8.128, 8.602, 21.478], [0.394, 3.388, 18.048], [0.025, -0.159, 23.48], [9.433, 6.71, 19.661], [6.714, -0.155, 21.963], [4.298, 6.816, 19.7], [5.598, 1.594, 21.67], [6.709, 6.845, 21.96], [0.777, 3.458, 16.001], [2.46, 5.164, 15.714], [6.816, 1.737, 17.95], [4.664, 8.631, 17.86], [2.033, 1.793, 15.527], [7.537, 8.099, 15.024], [3.642, 3.31, 16.039], [1.785, 7.013, 19.633], [3.844, 6.589, 14.664], [0.757, 8.707, 14.808], [6.961, 3.432, 12.074], [2.506, 2.78, 13.539], [0.053, 6.359, 11.303], [7.929, 1.613, 15.934], [9.204, 5.108, 14.97], [4.524, 9.193, 14.831], [7.471, 8.186, 17.669]]}, "notes_on_the_results": {"known_limit": "Where our DFT code holds a lanthanide's 4f shell in the core, it uses pslibrary's PAW files with an added f projector. That projector was set by agreement with VASP, so a repeat in VASP isn't wholly independent. "}, "run_times": ["melt and quench of 2 cells with the learned potential PET-MAD, 64 runs (160 atoms): 2,003 to 4,885 s each on 4 vCPUs (AMD EPYC, Intel Xeon).", "r²SCAN relaxation in our DFT code, 125 runs (160 atoms): 117 to 984 s each on 16 vCPUs (AMD EPYC, Intel Xeon).", "HSE06 single point in our DFT code, 4 runs (160 atoms): 508 to 634 s each on 16 vCPUs (AMD EPYC)."]}